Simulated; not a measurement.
{"material": "amorphous HfAl₂O₅", "defect": "interstitial Al", "method": "These results are calculated by density functional theory, in the hybrid HSE06 unless a key names another functional. The film is modelled by 6 periodic cells, with no surface, which were chosen from 8 for a low energy and a wide gap. First the learned potential PET-MAD-S 1.6 quenched them from the melt at about 70 K/ps, with springs to keep hot anions from pairing. r²SCAN then aged each by keeping whichever of over 100 local disturbances lowered it, and r²SCAN+rVV10 relaxed it to zero stress. Plain r²SCAN then relaxed its atoms once more. Each site is a random hollow of a cell. The film only relaxes about the defect, and isn't melted or annealed with it. The search can move the defect by a bond or more, and to another place at each charge. Our plane-wave PAW DFT code relaxed each charge at fixed volume and spin, first in r²SCAN (500 eV) from distorted starts and from the neighbouring charges' structures, and then in HSE06 (450 eV) from the best of those, at the k-point (¼, ¼, ¼), with Γ too for the band edges. Spin–orbit coupling and zero-point motion are left out. Charged cells have Kumagai and Oba's correction, and vertical levels that of Gake et al., both in our own code, with the film's dielectric constants from perturbation theory in r²SCAN, at Γ in one to three of its cells.", "known_error": "In our tests, mostly on vacancies, H and main-group guests in oxides and nitrides, a site's thermodynamic level in HSE06 moved by 0.05 eV in VASP at the same structures (root mean square), by 0.2 in a cell four times as large, and by 0.2 with 60% more starts, which moved a mean of six sites by 0.1. Most hardly moved, and a few by 1 eV or more. Those starts moved HSE06's vertical levels by 0.4 eV, and formation energies in both HSE06 and r²SCAN by 0.2, apart from two sites in Si₃N₄. Where we compared them, HSE06's gaps of such cells lay from about 1.5 eV under measured ones (SiO₂ and AlN) to about 1 over (Nb₂O₅), so whether a level near an edge is in a real film's gap isn't settled.", "check_against_measurements": "In HSE06, eleven vertical levels in amorphous oxides were 0.9 eV from measured absorption, photoemission and detrapping energies (root mean square), which misses our bar of 0.6, though an absorption also has the attraction that these leave out. The error in a change was 1.2 eV, against 2.1 for predicting none. HSE06's thermodynamic levels in two silicate glasses failed against redox potentials in melts: under 80% of pairs were in order, and changes were worse than predicting none. A melt compensates each charge and these cells don't, and the errors follow the defect's charge, by about 1 eV for each unit.", "definitions": "A level is the Fermi level at which two relaxed charges are equal in energy, whatever barrier lies between them. A vertical level keeps the atoms of its first charge, and has no attraction between electron and hole. Each method's edges are its own highest filled and lowest empty levels of the same cell with nothing added. They can be tail states, and they and the film's own traps can lie on the miscoordinated atoms that a fast quench leaves. U is the level at which a charge gains an electron less that at which it loses one. It is given only at sites where every carrier is on or beside the defect, so its mean needn't be the difference of the mean levels. A carrier counts as spread if under about half of it lies in a sphere of 15 atoms' volume. So small a cell can't hold a shallow, hydrogen-like state. A state with no unpaired electron is spin-restricted. Each method has its own state of each charge, which is the lowest that it found, except that one with a spread carrier has to be 0.7 eV lower to count, and one with a carrier trapped elsewhere 0.5 eV. Charges that weren't tried can be lower, as the film itself can trap further carriers. A bond is any contact within 0.45 Å of the covalent radii's sum that no third atom bridges at over 80°. Formation energies have the Fermi level at the method's own valence edge, and exchange atoms with fcc Al. They leave out what the glass itself gained, where undoing the defect shows a gain. An atom's spin or share is that in its Voronoi cell.", "charges_tried": ["+3", "+2", "+1"], "site": "1 of 6", "place_angstrom": [5.74, 0.41, 1.58], "the_host_cells_atoms_by_number_of_bonds_in_r2scan": {"Al": {"4": 7, "5": 19, "6": 2}, "Hf": {"5": 1, "6": 4, "7": 8, "8": 1}, "O": {"2": 2, "3": 48, "4": 20}}, "structure_before_relaxing_made_from_the_r2scan_host": {"lattice_angstrom": [[10.701, 0.429, -0.087], [0.432, 10.55, 0.058], [-0.091, 0.06, 11.03]], "positions_angstrom": {"Al1": [8.18, 1.33, 3.96], "Al2": [1.84, 8.14, 5.42], "Al3": [6.03, 7.65, 1.26], "Al4": [7.5, 6.1, 3.25], "Al5": [4.05, 1.26, 1.24], "Al6": [1.04, 1.0, 4.58], "Al7": [5.02, 3.07, 10.17], "Al8": [5.67, 1.06, 7.17], "Al9": [3.54, 5.79, 11.49], "Al10": [9.41, 4.62, 0.32], "Al11": [4.93, 4.91, 3.36], "Al12": [7.87, 7.43, 9.69], "Al13": [9.04, 1.75, 6.68], "Al14": [6.92, 3.25, 7.72], "Al15": [5.75, 8.58, 8.24], "Al16": [3.57, 0.97, 8.9], "Al17": [7.53, 7.32, 6.59], "Al18": [1.52, 2.68, 6.97], "Al19": [4.56, 9.72, 5.93], "Al20": [3.55, 9.8, 3.42], "Al21": [8.38, 9.15, 2.15], "Al22": [6.75, 5.09, 10.49], "Al23": [5.56, 7.41, 4.66], "Al24": [1.27, 4.99, 5.55], "Al25": [7.17, 3.0, 2.05], "Al26": [10.53, 2.21, 2.16], "Al27": [9.54, 9.46, 4.95], "Al28": [5.02, 1.67, 4.08], "Hf29": [1.59, 10.29, 7.63], "Hf30": [3.28, 8.94, -0.15], "Hf31": [6.68, 10.73, 10.71], "Hf32": [8.6, 4.65, 5.59], "Hf33": [10.26, 10.85, 10.45], "Hf34": [10.01, 4.77, 8.39], "Hf35": [0.98, 8.99, 2.26], "Hf36": [10.34, 6.63, 2.71], "Hf37": [1.98, 3.88, 2.41], "Hf38": [4.54, 4.37, 6.23], "Hf39": [2.85, 7.07, 8.22], "Hf40": [10.35, 7.93, 7.48], "Hf41": [1.39, 2.87, 10.62], "Hf42": [0.49, 6.99, 10.68], "O43": [7.77, 4.12, 0.75], "O44": [2.21, -0.12, 9.38], "O45": [5.91, 6.91, 2.87], "O46": [2.28, 8.47, 3.8], "O47": [3.92, 5.57, 7.66], "O48": [8.78, 2.19, 2.43], "O49": [4.36, 7.45, 0.81], "O50": [1.09, 3.23, 8.57], "O51": [11.25, 6.41, 8.71], "O52": [6.91, 9.18, 9.52], "O53": [6.84, 9.27, 1.28], "O54": [7.34, 1.5, 7.35], "O55": [7.25, 6.62, 4.98], "O56": [9.96, 6.26, 0.68], "O57": [0.4, 1.39, 6.24], "O58": [4.9, 4.82, 10.82], "O59": [1.22, 8.4, 8.51], "O60": [2.63, 2.28, 1.32], "O61": [0.47, 9.01, 6.15], "O62": [5.11, 2.75, 7.21], "O63": [5.61, 2.14, 0.77], "O64": [2.95, 10.68, 4.95], "O65": [8.56, 2.8, 5.08], "O66": [6.7, 4.52, 6.45], "O67": [4.15, 0.7, 2.89], "O68": [4.6, 5.9, 4.83], "O69": [1.1, 2.42, 3.57], "O70": [1.18, 7.02, 1.69], "O71": [2.02, 4.62, 0.33], "O72": [8.42, 10.05, 3.61], "O73": [3.07, 8.68, 6.64], "O74": [6.48, 3.74, 9.33], "O75": [4.26, 8.16, 9.1], "O76": [5.04, 10.22, 7.71], "O77": [9.79, 9.53, 1.17], "O78": [8.03, 0.95, 10.65], "O79": [5.19, 0.65, 5.5], "O80": [3.66, 5.06, 2.17], "O81": [6.91, 6.78, 0.01], "O82": [4.58, 10.53, 11.15], "O83": [8.78, 3.42, 7.53], "O84": [1.17, 5.21, 3.82], "O85": [10.11, 3.74, 10.13], "O86": [3.32, 2.5, 9.88], "O87": [9.06, 6.25, 7.04], "O88": [5.36, 1.34, 9.22], "O89": [10.69, 4.52, 6.23], "O90": [0.11, 0.19, 3.27], "O91": [10.96, 1.52, 0.46], "O92": [6.58, 1.87, 3.36], "O93": [1.4, 6.61, 6.29], "O94": [8.47, 5.59, 9.7], "O95": [8.94, 0.54, 5.42], "O96": [8.76, 8.59, 6.32], "O97": [2.52, 6.86, 10.29], "O98": [2.85, 9.69, 1.76], "O99": [2.57, 1.3, 7.43], "O100": [10.47, 8.35, 3.78], "O101": [6.9, 7.16, 8.23], "O102": [4.43, 3.36, 4.22], "O103": [6.62, 4.52, 2.99], "O104": [9.51, 8.24, 9.44], "O105": [2.5, 3.84, 6.05], "O106": [8.4, 7.4, 2.43], "O107": [5.84, 8.25, 6.37], "O108": [10.1, 0.73, 8.36], "O109": [1.08, 8.97, 11.05], "O110": [10.76, 3.94, 1.51], "O111": [9.09, 5.32, 3.73], "O112": [4.79, 8.92, 4.29], "Al113": [5.74, 0.41, 1.58]}}, "gap_in_hse06_ev": 5.98, "gap_in_r2scan_ev": 4.72, "levels": [{"charges": "+3/+2", "above_valence_edge_in_hse06_ev": 4.77, "below_conduction_edge_in_hse06_ev": 1.21, "above_valence_edge_in_r2scan_ev": 3.86}, {"charges": "+2/+1", "above_valence_edge_in_hse06_ev": 4.45, "below_conduction_edge_in_hse06_ev": 1.53, "above_valence_edge_in_r2scan_ev": 3.64}, {"charges": "+3/+1", "above_valence_edge_in_hse06_ev": 4.61, "below_conduction_edge_in_hse06_ev": 1.37, "above_valence_edge_in_r2scan_ev": 3.75}], "vertical_levels": [{"from_charge": "+2", "to_charge": "+3", "above_valence_edge_in_hse06_ev": 2.32, "below_conduction_edge_in_hse06_ev": 3.66}, {"from_charge": "+1", "to_charge": "+2", "above_valence_edge_in_hse06_ev": 2.93, "below_conduction_edge_in_hse06_ev": 3.05}], "u_by_charge_in_hse06_ev": {"+2": -0.31}, "states_in_hse06": [{"charge": "+3", "unpaired_electrons": 0, "lowest_of_the_charges_tried_at_fermi_levels": "below 4.61 eV", "formation_energy_in_r2scan_ev": -8.78, "correction_included_in_hse06_ev": 1.52, "bonds_of_the_added_Al": "O at 1.81, O at 1.83, O at 1.87, O at 1.90, O at 1.99 Å", "Al_atoms_that_moved_over_1.2_angstrom_and_may_have_moved_the_defect": 1, "unpaired_electrons_tried_in_either_method": [0], "starts": {"HSE06": 1, "r²SCAN": 7}, "largest_force_ev_per_angstrom": 0.02, "relaxed_positions_of_atoms_that_moved_over_0.15_angstrom": {"Al1": [7.99, 1.62, 4.13], "Al4": [7.48, 5.93, 3.13], "Al5": [3.97, 1.38, 1.04], "Al6": [1.07, 1.17, 4.51], "Al11": [4.81, 4.81, 3.26], "Al13": [8.97, 1.53, 7.04], "Al15": [5.73, 8.56, 8.56], "Al16": [3.54, 0.97, 9.28], "Al18": [1.92, 2.63, 7.09], "Al19": [4.87, 9.55, 5.99], "Al21": [8.58, 9.04, 2.36], "Al23": [5.63, 7.29, 4.5], "Al25": [7.04, 2.93, 1.97], "Al27": [9.47, 9.59, 5.05], "Al28": [4.32, 1.62, 4.11], "Hf29": [1.77, 10.34, 7.64], "Hf38": [4.72, 4.67, 6.46], "Hf39": [2.68, 6.91, 8.34], "O44": [2.0, 0.05, 9.51], "O46": [2.26, 8.63, 3.85], "O47": [4.07, 5.61, 7.98], "O48": [8.64, 2.18, 2.53], "O49": [4.45, 7.55, 0.71], "O52": [6.81, 9.07, 9.92], "O53": [6.82, 9.43, 1.62], "O55": [7.35, 6.53, 4.88], "O57": [0.84, 1.37, 6.26], "O59": [1.3, 8.46, 8.38], "O60": [2.49, 2.18, 1.47], "O62": [5.24, 2.86, 7.01], "O64": [3.17, 11.21, 4.39], "O65": [7.91, 3.06, 5.07], "O66": [6.78, 4.87, 6.71], "O67": [4.37, 0.51, 2.57], "O69": [0.82, 2.63, 3.64], "O72": [8.04, 9.94, 3.82], "O73": [3.1, 9.14, 6.4], "O75": [4.06, 8.28, 9.01], "O76": [5.49, 10.01, 7.62], "O77": [9.71, 9.69, 1.19], "O78": [8.03, 0.98, 10.46], "O80": [3.57, 5.26, 2.16], "O82": [4.52, 10.59, 10.96], "O86": [3.37, 2.48, 10.24], "O92": [6.35, 1.61, 3.33], "O93": [1.71, 6.64, 6.3], "O95": [8.97, 0.78, 5.4], "O99": [2.96, 1.26, 7.6], "O100": [10.16, 8.59, 3.57], "O101": [6.94, 7.32, 8.26], "O102": [3.92, 3.28, 3.69], "O103": [6.48, 4.38, 2.91], "O105": [2.68, 3.92, 6.14], "O107": [5.74, 7.96, 6.15], "O111": [9.09, 5.22, 3.6], "O112": [5.08, 9.06, 4.05], "Al113": [5.94, -0.21, 3.17]}}, {"charge": "+2", "unpaired_electrons": 1, "carriers": "on or beside the defect", "formation_energy_in_r2scan_ev": -4.92, "correction_included_in_hse06_ev": 0.75, "bonds_of_the_added_Al": "O at 1.80, O at 1.81, O at 1.83, O at 1.83 Å", "atoms_with_most_spin": [{"atom": "Hf31", "spin": 0.32, "from_the_added_atom_angstrom": 3.0, "bonds": "O at 1.91, O at 1.98, O at 2.14, O at 2.25, O at 2.41, O at 2.41 Å"}, {"atom": "Al113", "spin": 0.28}], "other_minima": [{"uncorrected_energy_over_this_in_hse06_ev": -0.39, "unpaired_electrons": 1, "carriers": "some trapped elsewhere in the film"}], "unpaired_electrons_tried_in_either_method": [1], "starts": {"HSE06": 2, "r²SCAN": 10}, "largest_force_ev_per_angstrom": 0.021, "relaxed_positions_of_atoms_that_moved_over_0.15_angstrom": {"Al1": [8.0, 1.63, 4.14], "Al4": [7.48, 5.94, 3.18], "Al5": [3.97, 1.38, 1.05], "Al6": [1.1, 1.17, 4.49], "Al8": [5.54, 1.12, 7.22], "Al11": [4.82, 4.79, 3.28], "Al13": [8.95, 1.55, 7.04], "Al15": [5.75, 8.58, 8.58], "Al16": [3.55, 0.97, 9.28], "Al18": [1.91, 2.63, 7.09], "Al19": [4.85, 9.53, 5.98], "Al21": [8.59, 9.0, 2.33], "Al23": [5.56, 7.29, 4.54], "Al25": [7.03, 2.97, 1.96], "Al26": [10.4, 2.29, 2.21], "Al27": [9.47, 9.61, 5.02], "Al28": [4.4, 1.58, 4.11], "Hf29": [1.76, 10.35, 7.65], "Hf31": [6.75, 10.87, 10.77], "Hf35": [0.9, 9.15, 2.22], "Hf38": [4.71, 4.67, 6.49], "Hf39": [2.68, 6.95, 8.34], "Hf40": [10.24, 8.05, 7.53], "Hf41": [1.29, 2.86, 10.74], "O44": [2.01, 0.04, 9.52], "O46": [2.15, 8.68, 3.86], "O47": [4.02, 5.6, 8.0], "O48": [8.63, 2.24, 2.54], "O52": [6.84, 9.08, 9.93], "O53": [6.84, 9.24, 1.58], "O55": [7.34, 6.53, 4.91], "O57": [0.86, 1.37, 6.24], "O60": [2.48, 2.15, 1.48], "O62": [5.22, 2.87, 7.02], "O64": [3.19, 11.22, 4.34], "O65": [7.95, 3.05, 5.11], "O66": [6.77, 4.87, 6.73], "O67": [4.45, 0.46, 2.56], "O68": [4.63, 5.75, 4.78], "O69": [0.82, 2.64, 3.65], "O70": [1.08, 7.15, 1.75], "O72": [8.09, 10.13, 3.66], "O73": [3.07, 9.13, 6.46], "O75": [4.07, 8.27, 9.05], "O76": [5.44, 10.02, 7.66], "O77": [9.7, 9.65, 1.14], "O78": [8.05, 1.03, 10.35], "O80": [3.59, 5.25, 2.17], "O82": [4.53, 10.6, 10.97], "O86": [3.33, 2.49, 10.21], "O89": [10.69, 4.67, 6.2], "O92": [6.32, 1.78, 3.38], "O93": [1.7, 6.65, 6.3], "O95": [8.96, 0.78, 5.41], "O99": [2.94, 1.28, 7.62], "O100": [10.12, 8.6, 3.56], "O101": [6.95, 7.32, 8.28], "O102": [3.93, 3.24, 3.68], "O103": [6.5, 4.41, 2.92], "O105": [2.67, 3.92, 6.14], "O106": [8.37, 7.27, 2.36], "O107": [5.75, 7.94, 6.22], "Al113": [6.21, 0.14, 2.63]}}, {"charge": "+1", "unpaired_electrons": 0, "carriers": "on or beside the defect", "lowest_of_the_charges_tried_at_fermi_levels": "above 4.61 eV", "formation_energy_in_r2scan_ev": -1.29, "correction_included_in_hse06_ev": 0.23, "bonds_of_the_added_Al": "O at 1.84, O at 1.85, O at 1.86, O at 1.90, Hf at 2.77 Å", "other_minima": [{"uncorrected_energy_over_this_in_hse06_ev": 0.19, "unpaired_electrons": 2, "carriers": "some trapped elsewhere in the film"}], "unpaired_electrons_tried_in_either_method": [0, 2], "starts": {"HSE06": 2, "r²SCAN": 20}, "largest_force_ev_per_angstrom": 0.021, "relaxed_positions_of_atoms_that_moved_over_0.15_angstrom": {"Al1": [7.99, 1.64, 4.17], "Al4": [7.5, 5.88, 3.15], "Al6": [1.14, 1.13, 4.47], "Al7": [4.96, 3.21, 10.09], "Al8": [5.52, 1.1, 7.24], "Al11": [4.85, 4.71, 3.23], "Al13": [8.94, 1.54, 7.06], "Al15": [5.79, 8.6, 8.67], "Al16": [3.52, 1.01, 9.28], "Al18": [1.93, 2.6, 7.06], "Al19": [4.88, 9.45, 6.0], "Al21": [8.58, 8.96, 2.33], "Al23": [5.57, 7.23, 4.52], "Al25": [7.05, 2.85, 1.89], "Al26": [10.4, 2.28, 2.22], "Al27": [9.46, 9.61, 5.0], "Al28": [4.48, 1.52, 4.11], "Hf29": [1.75, 10.34, 7.65], "Hf31": [6.78, 10.94, 10.77], "Hf35": [0.9, 9.12, 2.22], "Hf38": [4.72, 4.66, 6.48], "Hf39": [2.71, 7.01, 8.3], "Hf40": [10.23, 8.03, 7.52], "O44": [1.98, 0.06, 9.51], "O45": [5.93, 6.76, 2.82], "O46": [2.16, 8.66, 3.86], "O47": [3.99, 5.61, 7.97], "O48": [8.67, 2.27, 2.62], "O52": [6.85, 9.07, 10.01], "O53": [6.86, 9.16, 1.63], "O55": [7.36, 6.48, 4.89], "O57": [0.87, 1.35, 6.21], "O60": [2.5, 2.14, 1.38], "O62": [5.23, 2.86, 6.97], "O63": [5.44, 2.37, 0.68], "O64": [3.22, 11.18, 4.34], "O65": [7.91, 3.05, 5.17], "O66": [6.77, 4.9, 6.75], "O67": [4.5, 0.41, 2.59], "O68": [4.65, 5.67, 4.74], "O69": [0.87, 2.6, 3.62], "O72": [8.16, 10.14, 3.65], "O73": [3.07, 9.03, 6.52], "O75": [4.1, 8.3, 9.08], "O76": [5.51, 9.96, 7.65], "O78": [8.08, 1.03, 10.25], "O79": [5.04, 0.59, 5.53], "O80": [3.62, 5.21, 2.14], "O82": [4.5, 10.65, 10.96], "O86": [3.25, 2.61, 10.01], "O88": [5.26, 1.45, 9.17], "O89": [10.68, 4.67, 6.17], "O91": [10.82, 1.46, 0.52], "O92": [6.31, 1.77, 3.47], "O93": [1.68, 6.63, 6.29], "O95": [8.96, 0.77, 5.44], "O99": [2.95, 1.22, 7.58], "O100": [10.15, 8.56, 3.55], "O101": [6.97, 7.35, 8.31], "O102": [3.93, 3.18, 3.62], "O103": [6.53, 4.34, 2.86], "O105": [2.67, 3.9, 6.13], "O106": [8.4, 7.22, 2.38], "O107": [5.75, 7.84, 6.2], "O108": [10.06, 0.68, 8.22], "O111": [9.13, 5.18, 3.63], "Al113": [6.35, 0.24, 2.46]}}]}